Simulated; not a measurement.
{"formula": "Ca2Ni4ZnSb3", "space_group": "P-4m2", "property": "relaxed structure and formation energy", "method": {"name": "r²SCAN", "program": "dft", "known_error": "On compounds other than oxides and halides in our tests, it missed measured formation enthalpies by 0.06 eV per atom and volumes by 1.6% on average. Its competing phases and elements may have used any of our builds. Put on one zero, their energies agreed within 0.13 meV per atom in nine of ten, but about one magnetic run in fifty ended in another state."}, "notes": ["A learned potential took the relaxation's first steps, and DFT finished it. No distortion of lower symmetry was looked for, except any that an order of spins or orbitals brings, so the crystal may be unstable against one.", "The values with spin–orbit coupling rest on a further run, with no atom moved. All the others leave it out.", "The hull is built from a list of measured and predicted phases of these elements, in the same method. Most of those were relaxed by a learned potential and then loosely by DFT, which in a few left the potential's cell as it was.", "In our tests the cohesive energies of 22 transition metals missed by 0.4 eV per atom on average, and a compound carries its elements' errors in proportion.", "The states at the Fermi level are averaged over about 0.1 eV.", "A label such as Ni1 counts that element's sites, in the structure's order.", "Our list of phases has no other structure of this formula, so none was compared."], "structure": {"cell": {"a": 4.292, "c": 10.102}, "sites": [["Ca", "2g", 0, 0.5, 0.2481], ["Ni", "1a", 0, 0, 0], ["Ni", "1b", 0.5, 0.5, 0], ["Ni", "2g", 0, 0.5, 0.6223], ["Zn", "1c", 0.5, 0.5, 0.5], ["Sb", "1d", 0, 0, 0.5], ["Sb", "2g", 0, 0.5, 0.867]], "relaxed_in": "r²SCAN", "before_relaxation": {"source": "a calculated one from the Alexandria database", "space_group": "P-4m2", "cell": {"a": 4.333, "c": 10.172}, "sites": [["Ca", "2g", 0, 0.5, 0.247], ["Ni", "1a", 0, 0, 0], ["Ni", "1b", 0.5, 0.5, 0], ["Ni", "2g", 0, 0.5, 0.6235], ["Zn", "1c", 0.5, 0.5, 0.5], ["Sb", "1d", 0, 0, 0.5], ["Sb", "2g", 0, 0.5, 0.8677]]}}, "values": {"formation_energy_eV_per_atom": -0.533, "energy_above_hull_meV_per_atom": 17, "cohesive_energy_eV_per_atom": 3.72, "band_gap_eV": 0.0, "states_at_fermi_level_per_eV_per_atom": 0.5, "unenhanced_sommerfeld_coefficient_mJ_per_K2_per_mol_of_atoms": 1.18, "density_g_per_cm3": 6.65, "volume_Å3_per_atom": 18.61, "magnetic_order": "none", "formation_energy_with_spin_orbit_eV_per_atom": -0.531, "band_gap_with_spin_orbit_eV": 0.0, "states_at_fermi_level_with_spin_orbit_per_eV_per_atom": 0.5, "dimensions_of_bonding": 3, "is_polar": false, "nearest_neighbours_Å": {"Ni–Sb": 2.47, "Ni–Zn": 2.48, "Ca–Sb": 3.25}, "neighbours": {"Ca": "6 Sb (4 at 3.25 and 2 at 3.33 Å), 8 Ni (4 at 3.30 and 4 at 3.31 Å) and 2 Zn at 3.33 Å [1 more Sb at 3.85 Å]", "Ni1 and Ni2": "4 Sb at 2.53 Å, 4 Ni at 3.03 Å and 4 Ca at 3.30 Å", "Ni3": "3 Sb (1 at 2.47 and 2 at 2.48 Å), 2 Zn at 2.48 Å and 4 Ca at 3.31 Å", "Zn": "4 Ni at 2.48 Å, 4 Sb at 3.03 Å and 4 Ca at 3.33 Å [distorted cuboctahedron]", "Sb1": "4 Ni at 2.48 Å, 4 Zn at 3.03 Å and 4 Ca at 3.33 Å [distorted cuboctahedron]", "Sb2": "5 Ni (1 at 2.47 and 4 at 2.53 Å) and 4 Ca at 3.25 Å [1 more Ca at 3.85 Å]"}, "lowest_mixture_of_other_formulas": [{"formula": "Ca4Sb3", "space_group": "Pbam", "share_of_atoms": 0.35, "formation_energy_eV_per_atom": -1.208, "structure_is_by_analogy": true}, {"formula": "NiSb", "space_group": "P6_3/mmc", "share_of_atoms": 0.3, "formation_energy_eV_per_atom": -0.255, "structure_is_from": "the Materials Project"}, {"formula": "NiZn", "space_group": "P4/mmm", "share_of_atoms": 0.2, "formation_energy_eV_per_atom": -0.254, "structure_is_from": "the Materials Project"}, {"formula": "Ni", "share_of_atoms": 0.15}], "energy_above_that_mixture_meV_per_atom": 17}, "notes_on_the_results": {"notes": ["The formation energy is relative to fcc Ca, ferromagnetic fcc Ni, hcp Zn and rhombohedral Sb.", "No lower state came from starting with parallel or opposed spins. The first, coarse run had moments, which died in the relaxation."]}, "run_times": {"relaxation_and_ground_state": ["The learned potential PET-OMat, first guess at the structure, which DFT may not use (10 atoms): 12 s on 4 vCPUs (AMD EPYC).", "r²SCAN single point, 9 runs (10 atoms): from 13 s (192 k-points, light settings) to 28 s (486 k-points) on 4 vCPUs (AMD EPYC), summing to 3.2 min.", "r²SCAN single point, 3 runs (20 atoms, spin-polarised, light settings): from 22 s (98 k-points) to 28 s (128 k-points) on 16 vCPUs (AMD EPYC), summing to 75 s.", "r²SCAN relaxation, 2 runs (10 atoms, 196 k-points, spin-polarised, 5 steps): 16 to 18 s each on 16 vCPUs (AMD EPYC).", "r²SCAN single point with band energies (10 atoms, 256 k-points, bands at 126 k-points): 14 s on 16 vCPUs (AMD EPYC).", "r²SCAN single point with density of states (10 atoms, 147 k-points, 1,176-point k-mesh for the density of states): 42 s on 4 vCPUs (AMD EPYC).", "r²SCAN+SOC single point with density of states (10 atoms, 147 k-points, 1,176-point k-mesh for the density of states): 33 s on 16 vCPUs (AMD EPYC).", "Together these used 58 vCPU-minutes."]}}